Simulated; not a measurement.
{"formula": "Ca2La3Ir2", "space_group": "C2/m", "property": "relaxed structure and formation energy", "method": {"name": "r²SCAN", "program": "our DFT code", "known_error": "On alloys and other crystals with few anions or none in our tests, it missed measured formation enthalpies by 0.05 eV per atom and volumes by 1.5% on average. Its competing phases and elements may have used any of our builds. Put on one zero, their energies agreed within 0.13 meV per atom in nine of ten, but about one magnetic run in fifty ended in another state."}, "notes": ["A learned potential took the relaxation's first steps, and DFT finished it. No distortion of lower symmetry was looked for, except any that an order of spins or orbitals brings, so the crystal may be unstable against one.", "The values with spin–orbit coupling rest on a further run, with no atom moved. All the others leave it out. In our tests on six compounds, our DFT code and VASP differed by 0.01 eV per atom on average in the coupling's effect on the formation energy.", "The hull is built from a list of measured and predicted phases of these elements, in the same method. Most of those were relaxed by a learned potential and then loosely by DFT, which in a few left the potential's cell as it was.", "In our tests the cohesive energies of 22 transition metals missed by 0.4 eV per atom on average, and a compound carries its elements' errors in proportion.", "The states at the Fermi level are averaged over about 0.1 eV.", "A label such as La1 counts that element's sites, in the structure's order.", "The formation energy is relative to fcc Ca, double hcp La and fcc Ir.", "Our list of phases has no other structure of this formula, so none was compared."], "values": {"formation_energy_eV_per_atom": -0.517, "energy_above_hull_meV_per_atom": 28, "cohesive_energy_eV_per_atom": 4.83, "band_gap_eV": 0.0, "states_at_fermi_level_per_eV_per_atom": 0.74, "unenhanced_sommerfeld_coefficient_mJ_per_K2_per_mol_of_atoms": 1.74, "density_g_per_cm3": 6.86, "volume_Å3_per_atom": 30.47, "magnetic_order": "none", "formation_energy_with_spin_orbit_eV_per_atom": -0.495, "band_gap_with_spin_orbit_eV": 0.0, "states_at_fermi_level_with_spin_orbit_per_eV_per_atom": 0.81, "dimensions_of_bonding": 3, "is_polar": false, "nearest_neighbours_Å": {"La–Ir": 2.88, "Ca–Ir": 3.02}, "neighbours": {"Ca": "2 Ir at 3.02 Å (83° apart), 3 La (1 at 3.64 and 2 at 3.81 Å) and 2 Ca at 3.79 Å", "La1": "4 Ir at 3.07 Å, 4 La (2 at 3.59 and 2 at 3.98 Å) and 2 Ca at 3.64 Å", "La2": "3 Ir (2 at 2.88 and 1 at 2.95 Å), 6 La at 3.59 to 3.98 Å and 4 Ca (2 at 3.81 and 2 at 3.93 Å)", "Ir": "5 La (2 at 2.88, 1 at 2.95 and 2 at 3.07 Å) and 2 Ca at 3.02 Å"}, "shortest_distances_of_other_pairs_Å": {"Ir–Ir": 3.98}, "lowest_mixture_of_other_formulas": [{"formula": "Ca2LaIr", "space_group": "Cmcm", "share_of_atoms": 0.571, "formation_energy_eV_per_atom": -0.44, "structure_is_from": "OQMD"}, {"formula": "La2Ir", "space_group": "Pnma", "share_of_atoms": 0.429, "formation_energy_eV_per_atom": -0.685, "structure_is_from": "Alexandria"}], "energy_above_that_mixture_meV_per_atom": 28}, "structure": {"cell": {"a": 12.899, "b": 3.983, "c": 9.45, "beta": 118.55}, "sites": [["Ca", "4i", 0.3207, 0, 0.1942], ["La", "2a", 0, 0, 0], ["La", "4i", 0.1178, 0, 0.4295], ["Ir", "4i", 0.3309, 0, 0.748]], "relaxed_in": "r²SCAN", "before_relaxation": {"source": "a calculated one from the Alexandria database", "space_group": "C2/m", "cell": {"a": 12.881, "b": 3.988, "c": 9.398, "beta": 118}, "sites": [["Ca", "4i", 0.3235, 0, 0.1921], ["La", "2a", 0, 0, 0], ["La", "4i", 0.1182, 0, 0.4312], ["Ir", "4i", 0.3306, 0, 0.7505]]}}, "notes_on_the_results": {"notes": ["The relaxed crystal is itself among the listed phases, one from Alexandria.", "No lower state came from starting with parallel or opposed spins."]}, "run_times": {"relaxation_and_ground_state": ["The learned potential PET-MAD, first guess at the structure, which DFT may not use (7 atoms): 13 s on 4 vCPUs (AMD EPYC).", "Our DFT code, r²SCAN single point, 10 runs (7 atoms): from 12 s (144 k-points, light settings) to 96 s (144 k-points, spin-polarised, light settings) on 4 vCPUs (AMD EPYC), summing to 7.5 min.", "Our DFT code, r²SCAN single point (7 atoms, 432 k-points): 7 s on 16 vCPUs (AMD EPYC).", "Our DFT code, r²SCAN relaxation (7 atoms, 200 k-points, 7 steps): 16 s on 16 vCPUs (AMD EPYC).", "Our DFT code, r²SCAN single point with band energies (7 atoms, 240 k-points, bands at 315 k-points): 18 s on 16 vCPUs (AMD EPYC).", "Our DFT code, r²SCAN single point with density of states (7 atoms, 108 k-points, 864-point k-mesh for the density of states): 10 s on 16 vCPUs (AMD EPYC).", "Our DFT code, r²SCAN+SOC single point with density of states (7 atoms, 108 k-points, 864-point k-mesh for the density of states): 37 s on 16 vCPUs (AMD EPYC).", "Together these used 54 vCPU-minutes."]}}